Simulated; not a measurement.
{"formula": "Na2Zn2O3", "space_group": "P4_32_12", "property": "elastic stiffness", "method": {"name": "r²SCAN, from the stresses under strains of about 1% with the atoms relaxed, at 0 K", "program": "dft", "known_error": "In our tests of r²SCAN on semiconductors and insulators without moments, the bulk modulus was typically 6% from the measured one (167 crystals), and the shear modulus 4%, mostly too high (57)."}, "notes": ["The constants are the independent ones, in Voigt's notation, with x along a and y in the plane of a and b.", "The first three moduli are a polycrystal's, as Hill's means of Reuss's and Voigt's bounds, and they give the sound speeds and the Debye temperature. The hydrostatic bulk modulus is a single crystal's, in the limit of zero pressure. The minimum conductivity is Cahill's estimate of what vibrations alone would carry in the same solid fully disordered, at high temperature, and isn't the crystal's.", "An elastically stable crystal can still have unstable vibrations.", "The remaining notes are on the crystal's structure and ground state.", "The gap of an oxide of Zn, Cd, In or tetravalent Sn in r²SCAN is often half the real one."], "structure": {"cell": {"a": 6.16, "c": 9.347}, "sites": [["Na", "8b", 0.0332, 0.2442, 0.3544], ["Zn", "8b", 0.0438, 0.2453, 0.8858], ["O", "4a", 0.6769, 0.6769, 0], ["O", "8b", 0.0122, 0.7419, 0.594]], "relaxed_in": "r²SCAN", "starting_structure": "a calculated one from the Materials Project"}, "values": {"bulk_modulus_GPa": 86.9, "shear_modulus_GPa": 32.8, "young_modulus_GPa": 87.3, "poisson_ratio": 0.33, "elastically_stable": true, "elastic_constants_GPa": {"C11": 130, "C12": 64.2, "C13": 69.0, "C33": 119, "C44": 38.3, "C66": 30.3}, "density_g_per_cm3": 4.21, "hydrostatic_bulk_modulus_GPa": 86.9, "bulk_modulus_bounds_GPa": [86.9, 86.9], "shear_modulus_bounds_GPa": [32.4, 33.1], "universal_anisotropy_index": 0.11, "bulk_over_shear_modulus": 2.65, "young_moduli_along_x_y_z_GPa": [83.0, 83.0, 69.8], "linear_compressibilities_along_x_y_z_per_TPa": [3.69, 3.69, 4.13], "longitudinal_sound_speed_km_per_s": 5.57, "transverse_sound_speed_km_per_s": 2.79, "mean_sound_speed_km_per_s": 3.13, "debye_temperature_K": 400, "minimum_lattice_thermal_conductivity_W_per_m_K": 1.1}, "ground_state": {"method": "r²SCAN", "program": "dft", "energy_above_hull_meV_per_atom": 0, "magnetic_order": "none"}, "run_times": {"this_property": ["r²SCAN relaxation in a fixed cell for the elastic constants, 4 runs (28 atoms, 75 k-points): from 29 s (5 steps) to 46 s (4 steps) on 16 vCPUs (AMD EPYC), summing to 2.5 min.", "r²SCAN relaxation in a fixed cell for the elastic constants (28 atoms, 75 k-points, 2 steps): 47 s on 4 vCPUs (Intel Xeon Platinum 8488C).", "Together these used 43 vCPU-minutes."]}}